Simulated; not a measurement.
{"formula": "YCuF6", "space_group": "R-3", "property": "phonon spectrum", "method": {"name": "harmonic phonons by finite displacements in r²SCAN", "program": "The DFT code for the forces and phonopy 4.13 for the interpolation, with our own scripts for the force constants and sums", "known_error": "In our tests of r²SCAN on magnetic insulators, mostly with a U, the highest optical frequency at Γ, without any longitudinal shift, was typically 1% from the measured one and at worst 35% (17 crystals), and the entropy, which lacks the spins' part, up to 22% too low (4)."}, "notes": ["The force constants are from frozen waves at 8 distinct wavevectors, on a superlattice that is at least 10 Å across.", "Its magnetic state has less symmetry than its space group, as has any distortion that comes with it, which can split modes, and where it makes two kinds of one named point, the softer is listed.", "The LO–TO splitting is from Born charges and ε∞ found by perturbation theory with PBEsol+U, on the crystal as relaxed in PBEsol+U, with a U of 7 eV on Cu, so the longitudinal modes and the highest frequency are less sure than the rest.", "The optical frequencies at Γ are without the shift of the longitudinal modes.", "The sums over the modes are given whether or not the crystal survives to each temperature, and leave out anharmonicity, thermal expansion and the spins' part.", "An instability between the calculated wavevectors could be missed, as could a weak one to a uniform strain.", "The Debye temperature is that of a Debye spectrum with the same mean frequency, and can lie far from the usual one, which rests on the sound waves.", "The dispersion's lines are in the reciprocal axes of the conventional cell, and run from Γ up to the wave that doubles the primitive cell. A point with * is interpolated, which is least sure for the lowest branches, and can make a real mode imaginary. At ζ = 0 the longitudinal modes have their shift for that direction. The moments make some equivalent directions unlike. Each line is only one of those, and its indices don't say which.", "Wavevectors q are in the reciprocal axes of the conventional cell.", "The remaining notes are on the crystal's structure and ground state.", "r²SCAN can choose the wrong magnetic order, or give one to a crystal that really has none."], "caution": "The crystal's structure or ground state is in some doubt; see the notes after the results.", "structure": {"cell": {"a": 5.182, "c": 14.184}, "sites": [["Y", "3a", 0, 0, 0], ["Cu", "3b", 0, 0, 0.5], ["F", "18f", 0.0155, 0.3022, 0.5775]], "relaxed_in": "r²SCAN", "starting_structure": "a calculated one from the Alexandria database"}, "values": {"has_imaginary_modes": false, "highest_frequency_cm-1": 602, "optical_frequencies_at_gamma_cm-1": [124, 124, 151, 152, 152, 200, 200, 210, 244, 265, 284, 284, 329, 337, 337, 457, 457, 485, 485, 485, 581], "highest_longitudinal_frequency_at_gamma_cm-1": 597, "frequencies_at_zone_boundary_cm-1": {"q = (0, 1/2, 1)": [46, 56, 81, 115, 122, 139, 159, 162, 177, 207, 219, 238, 252, 264, 292, 333, 348, 367, 457, 486, 488, 497, 524, 569], "q = (1/2, 0, 1/2)": [60, 76, 77, 114, 119, 142, 157, 178, 192, 215, 233, 256, 261, 283, 296, 314, 331, 340, 446, 448, 502, 504, 575, 590], "q = (0, 0, 3/2)": [71, 71, 95, 116, 116, 146, 163, 163, 208, 208, 212, 250, 280, 280, 309, 320, 324, 324, 448, 449, 502, 502, 582, 602]}, "dispersion_cm-1": {"(ζ, 0, 0)": {"ζ = 0": [0, 0, 0, 124, 124, 151, 152, 167, 200, 210, 219, 244, 265, 284, 284, 329, 337, 356, 457, 457, 485, 485, 581, 587], "ζ = 3/8*": [53, 71, 80, 105, 115, 144, 159, 170, 194, 205, 237, 251, 254, 281, 297, 312, 341, 347, 449, 454, 496, 499, 576, 584], "ζ = 3/4*": [65, 72, 79, 115, 127, 133, 159, 166, 199, 214, 215, 251, 269, 278, 292, 319, 328, 353, 445, 463, 490, 504, 574, 585], "ζ = 9/8*": [61, 72, 86, 113, 122, 139, 158, 160, 203, 211, 215, 252, 277, 281, 286, 321, 334, 342, 452, 452, 496, 498, 580, 594], "ζ = 3/2": [46, 56, 81, 115, 122, 139, 159, 162, 177, 207, 219, 238, 252, 264, 292, 333, 348, 367, 457, 486, 488, 497, 524, 569]}, "(ζ, ζ, 0)": {"ζ = 0": [0, 0, 0, 124, 124, 151, 152, 167, 200, 210, 219, 244, 265, 284, 284, 329, 337, 356, 457, 457, 485, 485, 581, 587], "ζ = 1/6*": [48, 54, 72, 105, 117, 149, 158, 171, 190, 201, 242, 249, 256, 285, 295, 313, 334, 352, 447, 461, 489, 498, 578, 586], "ζ = 1/4*": [60, 68, 78, 111, 119, 136, 158, 168, 200, 204, 237, 247, 254, 288, 292, 305, 338, 355, 445, 462, 492, 501, 575, 579], "ζ = 1/3*": [63, 70, 76, 116, 120, 135, 152, 162, 204, 211, 221, 242, 258, 277, 286, 313, 348, 360, 446, 466, 494, 499, 563, 572], "ζ = 1/2": [46, 56, 81, 115, 122, 139, 159, 162, 177, 207, 219, 238, 252, 264, 292, 333, 348, 367, 457, 486, 488, 497, 524, 569]}, "(0, 0, ζ)": {"ζ = 0": [0, 0, 0, 124, 124, 152, 152, 171, 200, 200, 210, 262, 265, 284, 284, 337, 337, 347, 457, 457, 485, 485, 581, 597], "ζ = 3/8*": [32, 32, 42, 121, 121, 153, 153, 161, 202, 202, 216, 260, 267, 284, 284, 335, 335, 346, 455, 455, 489, 489, 581, 598], "ζ = 3/4*": [57, 57, 76, 115, 115, 147, 157, 157, 206, 206, 219, 256, 279, 282, 282, 331, 331, 340, 451, 451, 495, 495, 581, 600], "ζ = 9/8*": [68, 69, 93, 114, 114, 143, 161, 161, 208, 208, 216, 252, 280, 280, 296, 326, 326, 330, 449, 449, 500, 500, 581, 602], "ζ = 3/2": [71, 71, 95, 116, 116, 146, 163, 163, 208, 208, 212, 250, 280, 280, 309, 320, 324, 324, 448, 449, 502, 502, 582, 602]}}, "density_of_states": {"bin_width_cm-1": 40, "percent_of_modes": [0, 11, 7, 11, 7, 10, 11, 8, 10, 1, 0, 8, 8, 1, 7, 0]}, "mean_frequency_cm-1": 278, "mean_frequency_by_element_cm-1": {"Y": 182, "Cu": 292, "F": 291}, "debye_temperature_of_the_mean_frequency_K": 532, "widest_gap_cm-1": 78, "branch_groups": [{"branches": 3, "range_cm-1": [0, 95], "kinetic_energy_percent": {"F": 53, "Y": 33, "Cu": 14}}, {"branches": 15, "range_cm-1": [103, 367], "kinetic_energy_percent": {"F": 75, "Y": 13, "Cu": 12}}, {"branches": 4, "range_cm-1": [445, 504], "kinetic_energy_percent": {"F": 83, "Cu": 15}}, {"branches": 2, "range_cm-1": [524, 602], "kinetic_energy_percent": {"F": 89}}], "zero_point_energy_meV_per_atom": 51.6, "vibrational_free_energy_meV_per_atom": {"50 K": 51, "100 K": 49, "200 K": 36, "298 K": 15, "600 K": -89, "1000 K": -285}, "vibrational_entropy_J_per_K_mol_atoms": {"50 K": 2.2, "100 K": 7.2, "200 K": 16.9, "298 K": 24.7, "600 K": 40.5, "1000 K": 52.9}, "isochoric_heat_capacity_J_per_K_mol_atoms": {"50 K": 4.4, "100 K": 10.4, "200 K": 17.7, "298 K": 21.0, "600 K": 23.8, "1000 K": 24.5}, "isochoric_specific_heat_at_298_K_J_per_g_K": 0.629, "mean_on_site_force_constant_N_per_m": {"Y": 245, "Cu": 416, "F": 122}, "rms_displacement_along_one_axis_at_298_K_Å": {"Y": 0.094, "Cu": 0.084, "F": 0.128}, "rms_displacement_along_one_axis_at_0_K_Å": {"Y": 0.04, "Cu": 0.039, "F": 0.067}, "rms_displacement_by_axis_at_298_K_Å": {"Y": {"c": 0.087, "perpendicular to c": 0.098}, "Cu": {"c": 0.078, "perpendicular to c": 0.087}, "F": {"c": 0.129, "perpendicular to c": 0.127}}}, "ground_state": {"method": "r²SCAN", "program": "dft", "energy_above_hull_meV_per_atom": 58, "magnetic_order": "antiferromagnetic"}, "notes_on_the_results": {"notes": ["The zone's boundary is listed only where a wave doubles the cell. The softest mode there has 39% of its kinetic energy on F, 35% on Y and 26% on Cu, and moves the atoms mostly perpendicular to c.", "The forces are those of its calculated antiferromagnetic order at 0 K.", "The remaining notes are on the crystal's structure and ground state.", "Without a U, the gap in r²SCAN of a compound with moments on an open d shell can be several times too narrow."]}, "run_times": {"this_property": ["r²SCAN single point, 124 runs (spin-polarised): from 12 s (16 atoms, 108 k-points) to 54 s (32 atoms, 54 k-points) on 16 vCPUs (AMD EPYC), summing to 70 min.", "PBEsol+U single point (16 atoms, 48 k-points, spin-polarised): 19 s on 4 vCPUs (AMD EPYC).", "PBEsol+U single point (16 atoms, 168 k-points, spin-polarised): 15 s on 16 vCPUs (AMD EPYC).", "PBEsol+U relaxation (16 atoms, 48 k-points, spin-polarised, 6 steps): 13 s on 16 vCPUs (AMD EPYC).", "PBEsol+U single point with band energies, 2 runs (16 atoms, 168 k-points, spin-polarised): 26 s (bands at 132 k-points) and 26 s (bands at 68 k-points) on 16 vCPUs (AMD EPYC).", "PBEsol+U DFPT permittivity and Born charges with their ground state (16 atoms, 75 k-points, further k-points of its own for the field's response, spin-polarised): 77 s on 16 vCPUs (AMD EPYC).", "phonopy, phonon spectrum and thermal properties from given force constants (8 atoms): 4 s on 4 vCPUs (AMD EPYC).", "phonopy, phonon density of states from given force constants (8 atoms): 3 s on 4 vCPUs (AMD EPYC).", "phonopy, phonon dispersion from given force constants (8 atoms): 1 s on 4 vCPUs (AMD EPYC).", "Together these used 19 vCPU-hours."]}}